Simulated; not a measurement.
{"formula": "Y2(SO4)3", "space_group": "R-3c", "property": "Bader charges", "method": {"name": "r²SCAN, with Bader's analysis of the density", "program": "our DFT code", "known_error": "In our tests on over 100 crystals, our DFT code's and VASP's mean charges of an element differed by 0.01 e in the median, and by about 0.3 e at most, in perchlorates, where our DFT code's match a calculation with all the electrons."}, "notes": ["A Bader charge is not an oxidation state: in a salt it's usually smaller, and in an alloy it also counts how the atoms share the space.", "Our own script averages the atoms' charges, and gives any maximum of the density on a bond between two like atoms of a non-metal or metalloid to those atoms.", "The remaining notes are on the crystal's structure and ground state.", "The gap in r²SCAN is typically 20 to 30% too narrow, by our tests."], "values": {"mean_charges_e": {"Y": 2.41, "S": 4.17, "O": -1.44}, "mean_basin_volumes_Å3": {"Y": 12.7, "S": 3.4, "O": 17.7}}, "structure": {"cell": {"a": 9.215, "c": 23.733}, "sites": [["Y", "12c", 0, 0, 0.1433], ["S", "18e", 0.2844, 0, 0.25], ["O", "36f", 0.0278, 0.207, 0.2], ["O", "36f", 0.0308, 0.2158, 0.908]], "relaxed_in": "r²SCAN", "starting_structure": "a calculated one from the Materials Cloud three-dimensional crystals database, as copied in the data set Massive Atomic Diversity"}, "ground_state": {"method": "r²SCAN", "program": "our DFT code", "energy_above_hull_meV_per_atom": 0, "magnetic_order": "none"}, "notes_on_the_results": {"notes": ["The basins leave out 15% of the cell, where the density is under 0.001 electrons per bohr³."]}, "run_times": {"this_property": ["Our DFT code, r²SCAN single point with Bader charges (34 atoms, 4×4×4 k-mesh): 19 s on 16 vCPUs (AMD EPYC)."]}}